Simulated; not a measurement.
{"formula": "La3Re2O10", "space_group": "C2/m", "property": "a calculation that gave no result", "of": {"calculation": "a fit to the energies of spin orders", "settings": {"transition": "Néel"}}, "method": {"name": "a fit to the energies of spin orders, for the crystal as relaxed in r²SCAN", "program": "The DFT code for the ground state"}, "notes": ["The remaining notes are on the crystal's structure and ground state.", "r²SCAN can choose the wrong magnetic order, or give one to a crystal that really has none."], "caution": "The crystal's structure or ground state is in some doubt; see the notes after the results.", "structure": {"cell": {"a": 7.898, "b": 7.853, "c": 7.134, "beta": 115.21}, "sites": [["La", "2a", 0, 0, 0], ["La", "4h", 0, 0.2581, 0.5], ["Re", "4i", 0.3659, 0, 0.8257], ["O", "4i", 0.0963, 0, 0.7195], ["O", "4i", 0.3289, 0, 0.5294], ["O", "4i", 0.354, 0, 0.096], ["O", "8j", 0.1336, 0.2648, 0.2122]], "relaxed_in": "r²SCAN", "starting_structure": "a measured one from the Crystallography Open Database"}, "ground_state": {"method": "r²SCAN", "program": "dft", "energy_above_hull_meV_per_atom": 0, "magnetic_order": "antiferromagnetic"}, "notes_on_the_results": {"notes": ["The calculation in r²SCAN gave no ordering temperature. The couplings were to be fitted to the energies of collinear orders. 16 runs were made, in cells of up to 30 atoms, of which 6 are left out, for moments that changed their sizes or directions. The k-meshes have 48 to 96 points. That leaves too few to fix the couplings, so there are no values. Spins that turn over or change size with their order don't follow a Heisenberg model.", "The remaining notes are on the crystal's structure and ground state.", "In r²SCAN, a gap as narrow as this crystal's is often half the real one, or less."]}, "run_times": {"this_calculation": ["r²SCAN single point, 21 runs (spin-polarised): from 8 s (15 atoms, 96 k-points) to 25 s (30 atoms, 60 k-points) on 16 vCPUs (AMD EPYC), summing to 6.2 min."]}}